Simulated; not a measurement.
{"formula": "CrNi8", "space_group": "I4/mmm", "property": "magnetic ground state among collinear orders", "method": {"name": "r²SCAN", "program": "dft", "known_error": "On metals of V to Ni other than oxides and halides in our tests, it told rightly whether a magnet has a net moment or is an antiferromagnet in 82 of 96, made strong magnets' net moments 14% too large on average, and gave moments to 13 of 22 that have no magnetic order. Its competing phases and elements may have used any of our builds. Put on one zero, their energies agreed within 0.13 meV per atom in nine of ten, but about one magnetic run in fifty ended in another state."}, "notes": ["The moments are spins alone, and a site's is that within a sphere whose radius is about 0.4 of its atom's shortest bond.", "A label such as Ni1 counts that element's sites, in the structure's order.", "Moments that are too large can reverse the polarisation's sign, as they do in iron.", "r²SCAN puts the magnetic metals Cr, Fe and Co too low in energy beside many of their compounds, so one that has been made can seem unstable, most of all where that element is among its competing phases.", "In our tests r²SCAN made most magnetic metals' net moments too large, a few by over half. A weak moment can be several times too large, and even a large one may not be real."], "caution": "Some of these results are doubtful; see the notes after them.", "structure": {"cell": {"a": 7.444, "c": 3.488}, "sites": [["Cr", "2a", 0, 0, 0], ["Ni", "8h", 0.3325, 0.3325, 0], ["Ni", "8i", 0.3348, 0, 0]], "relaxed_in": "r²SCAN", "starting_structure": "a calculated one from the Alexandria database"}, "values": {"magnetic_order": "ferromagnetic", "kind_of_order_is_decided_in_this_method": true, "net_moment_μB_per_formula_unit": 7.26, "magnetisation_T": 0.88, "site_moments_μB": {"Cr": 2.4, "Ni1": 0.61, "Ni2": 0.69}, "spin_polarisation_at_fermi_level_percent": -8, "list_of_orders": [{"order": "parallel spins", "energy_meV_per_magnetic_atom": 0}, {"order": "parallel spins on Cr with Ni1 and Ni2 opposed", "energy_meV_per_magnetic_atom": 5.4}, {"order": "spins opposed in none of the Cr–Cr pairs at 3.49 Å and 1/4 at 5.54 Å", "energy_meV_per_magnetic_atom": 13.4}, {"order": "spins opposed in half of the Cr–Cr pairs at 3.49 Å and 1/4 at 5.54 Å", "energy_meV_per_magnetic_atom": 19.8}, {"order": "spins opposed in all of the Cr–Cr pairs at 3.49 Å and half at 5.54 Å", "energy_meV_per_magnetic_atom": 33}]}, "measured": ["Measured on CrNi8 (alloy, Fm-3m): saturation moment per atom 0.0415 μB (5 K, SQUID magnetometry)."], "ground_state": {"method": "r²SCAN", "program": "dft", "energy_above_hull_meV_per_atom": 30}, "notes_on_the_results": {"notes": ["By their coarse meshes of k-points, the list's energies can be several meV off.", "The polarisation is averaged over about 0.1 eV, and is negative since it favours the minority spin.", "This is the lowest state found from nine collinear starts. The list's distances and energies, per Cr or Ni atom, are from rougher runs with fewer k-points, on the structure relaxed from parallel spins. With the two compared states relaxed and with the full k-points, the best other state of short period (spins opposed in none of the pairs at 3.49 Å and half at 5.54 Å) lies 28 meV per Cr or Ni atom higher. An order that turns over less often, as with two layers up and two down, or unevenly, as with one spin in four, lies closer to parallel spins, at +13.4 meV per Cr or Ni atom with the full k-points, but isn't counted as the best other state. At least one more order whose period is longer than the shortest in its direction lies closer too, and isn't counted either. The list leaves out further states, from +29 up."]}}